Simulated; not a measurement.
{"formula": "Nb3V4Sn2", "space_group": "P-3m1", "property": "Mössbauer parameters", "of": {"nucleus": "119Sn"}, "method": {"name": "r²SCAN", "program": "dft", "known_error": "In our tests its isomer shifts missed 27 measured ones by 0.12 mm/s on average, and its splittings were typically a quarter off, and too large for tin(II)."}, "notes": ["The parameters are for atoms at rest. Velocities are for the γ ray of 23.87 keV. The splitting has the sign of eQVzz, for the excited level's tabulated quadrupole moment Q of −132 mb (Stone, IAEA, INDC(NDS)-0833, 2021).", "The hyperfine field rests on the calculated magnetic order, leaves out its orbital and dipolar parts, and isn't given as a value. At Sb in Pd₂MnSb it was 15% too large (Phys. Rev. C 13, OSTI 7362589).", "The isomer shift is against CaSnO₃ or SnO₂, from the density at the nucleus by a straight line that is fitted to the measured shifts of 27 sites. How well it ranks similar crystals hasn't been tested.", "Spin–orbit coupling is left out, which can move the gradients at and beside Sn. In our tests it moved some heavy elements' by next to nothing, and Bi's in Bi₂Se₃ by over half.", "The gradients are those of the magnetic state, whose order, uneven filling of the orbitals or slight distortion can give a site a gradient or an asymmetry that the structure's symmetry forbids.", "The remaining notes are on the crystal's structure and ground state.", "r²SCAN can give a metal moments that are too large, or that the real one lacks, and can choose the wrong order.", "r²SCAN's large moments on V made several metals' volumes over 5% too large in our tests."], "values": {"sites": {"Sn": {"isomer_shift_mm_per_s": 1.34, "quadrupole_splitting_mm_per_s": 0.05, "Vzz_1e21_V_per_m2": -0.61, "asymmetry": 0, "Vzz_axis": "along c (along its bonds to Nb and V)", "contact_hyperfine_field_T": null}}}, "structure": {"cell": {"a": 4.55, "c": 8.469}, "sites": [["Nb", "1a", 0, 0, 0], ["Nb", "2d", "1/3", "2/3", 0.4307], ["V", "2c", 0, 0, 0.3388], ["V", "2d", "1/3", "2/3", 0.1027], ["Sn", "2d", "1/3", "2/3", 0.7727]], "relaxed_in": "r²SCAN", "starting_structure": "a calculated one from the Alexandria database"}, "ground_state": {"method": "r²SCAN", "program": "dft", "energy_above_hull_meV_per_atom": 29, "magnetic_order": "antiferromagnetic"}, "notes_on_the_results": {"notes": ["At Sn the calculation gives a contact hyperfine field of size 9.0 T.", "By Löwdin's projections, Sn's valence shell holds 1.27 s and 3.21 p electrons, of which the p orbital along the axis of Vzz holds 1.06 electrons, and the two across it 1.08 each on average. These counts move charge from anions to cations, so they compare only between sites with like neighbours, and to about 0.03 electron. In our tests an imbalance of under 0.2 electron followed the gradient poorly. In a few test crystals an s electron was worth about +3.6 mm/s of shift, and a p electron −0.4."]}, "run_times": {"this_property": ["r²SCAN single point with electric field gradients, 2 runs (9 atoms, spin-polarised): 2.0 min (1,536 k-points) and 3.4 min (3,087 k-points) on 16 vCPUs (Intel Xeon).", "r²SCAN single point (9 atoms, 726 k-points, spin-polarised): 27 s on 16 vCPUs (AMD EPYC).", "Together these used 94 vCPU-minutes."]}}